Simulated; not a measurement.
{"property": "how strain changes a point defect's energies", "host": "B20 CoSi", "formula": "CoSi", "defect": "Be on a site of Co", "symbol": "Be_Co", "method": "Plane-wave PAW DFT, in a supercell of 128 sites with 4×4×4 k-points, Methfessel–Paxton smearing of 0.2 eV and the defect's own symmetry, at 0 K and without vibrations, dispersion or spin–orbit coupling. It started on that site and was rattled and relaxed, and no other site was searched. PBEsol relaxed the atoms to 0.005 eV/Å without strain, and to 0.01 at each strain of the series. r²SCAN and RPBE each moved the atoms again, without strain. Each method has its own lattice and elastic constants, and its cutoff's middle is 390 eV in PBEsol, 570 eV in r²SCAN and 390 eV in RPBE. Each relaxed cell was searched for lower electronic states of that symmetry. A strained one starts from the unstrained structure and magnetic order, so another form may come lower under strain. Dipoles come from the stress less the perfect supercell's, averaged over the defect's own symmetry.", "known_error": "On about 4×4×4 k-points the main method (PBEsol, or RPBE in Fe, Co and Ni) missed 63 measured volumes of solutes and vacancies in elemental metals by just over 25% of their mean size on average, with every clear sign right, which narrowly fails a mark that was set beforehand. It was worst in iron and for both vacancies that were checked, whose contractions came out about twice the measured ones. No compound was checked. The series' departures from straight lines depend on the k-mesh, and are unsure.", "definitions": "Strain and stress are positive in tension. The conventional cell's a lies along x and its b in the plane of x and y, and tensors are listed as xx, yy, zz, yz, xz and xy. The elastic dipole is minus the formation energy's slope in the strain, with the atoms' chemical potentials fixed. The relaxation volume is that energy's slope in the pressure, where 1 Å³ is 6.24 meV/GPa. It's the crystal's change of volume at a fixed number of sites. An atom's listed neighbours are only its nearest, and may leave out bonds that are over about a tenth longer. Under biaxial strain the crystal is a film on the named plane with a free face, and under uniaxial stress a bar along the named direction with free sides, both by linear elasticity.", "notes": [], "host_crystal": {"space_group": "P2_13", "a_b_c_Å": {"PBEsol": [4.385, 4.385, 4.385], "r²SCAN": [4.382, 4.382, 4.382], "RPBE": [4.458, 4.458, 4.458]}, "volume_per_atom_Å3": {"PBEsol": 10.54, "r²SCAN": 10.52, "RPBE": 11.08}, "bulk_modulus_GPa": {"PBEsol": 241, "r²SCAN": 246, "RPBE": 208}, "elastic_constants_in_PBEsol_GPa": {"C11": 406, "C12": 159, "C44": 131}}, "structure_in_PBEsol": {"point_group_within_0.04_Å": "3", "in_words": "One Be has 7 Si at 2.34 to 2.48 Å and 3 Co at 2.57 Å, and lies on a site of Co, which in the perfect crystal has 7 neighbours at a mean 2.35 Å.", "nearest_atoms_Å": ["Be 0.00 0.00 0.00", "Si -1.35 -1.35 -1.35", "Si 0.02 0.86 -2.22", "Si 0.86 -2.22 0.02", "Si -2.22 0.02 0.86", "Si 2.31 0.04 0.89", "Si 0.04 0.89 2.31", "Si 0.89 2.31 0.04", "Co 2.08 0.88 -1.22", "Co 0.88 -1.22 2.08", "Co -1.22 2.08 0.88"]}, "Bader_charges_and_volumes_in_PBEsol": "Be +1.44 e and 2.6 Å³; the perfect host's Co -0.54 e and 11.1 Å³; the perfect host's Si +0.54 e and 10.0 Å³", "elastic_dipole_eV": {"PBEsol": [1.2, 1.2, 1.2, 0.6, 0.6, 0.6], "r²SCAN": [1.3, 1.3, 1.3, 0.6, 0.6, 0.6], "RPBE": [0.8, 0.8, 0.8, 0.6, 0.6, 0.6]}, "relaxation_volume_Å3": {"PBEsol": 0.8, "r²SCAN": 0.9, "RPBE": 0.6}, "slopes_of_the_formation_energy": {"meV_per_%_of_biaxial_strain": {"(0 0 1)": {"PBEsol": -15, "r²SCAN": -16, "RPBE": -9}}, "meV_per_%_of_strain_under_uniaxial_stress": {"[1 0 0]": {"PBEsol": -5, "r²SCAN": -6, "RPBE": -3}}}, "agreement_of_the_methods": "Each of the defect's volumes and slopes has 3 methods. Of the 2 that aren't close to zero, they agree on every sign, and their range is a median 35% of the largest size.", "series_in_PBEsol": {"hydrostatic_pressure": {"volume_change_%": [-1.5, 0.0, 1.5], "pressure_GPa": [3.76, 0.0, -3.48], "defect": {"change_in_formation_energy_meV": [17, 0, -20], "mean_distance_from_Be_to_its_7_nearest_Si_Å": [2.403, 2.418, 2.433]}}, "biaxial_strain_on_(0 0 1)": {"strain_%": [-2.0, -1.0, 0.0, 1.0, 2.0], "stress_GPa": [-9.63, -4.6, 0.0, 4.21, 8.05], "volume_change_per_unit_strain": 1.22, "defect": {"change_in_formation_energy_meV": [15, 11, 0, -18, -40], "mean_distance_from_Be_to_its_7_nearest_Si_Å": [2.394, 2.406, 2.418, 2.43, 2.442]}}, "uniaxial_stress_along_[1 0 0]": {"strain_%": [-1.0, 0.0, 1.0], "stress_GPa": [-3.31, 0.0, 3.02], "volume_change_per_unit_strain": 0.44, "defect": {"change_in_formation_energy_meV": [4, 0, -6], "mean_distance_from_Be_to_its_7_nearest_Si_Å": [2.414, 2.418, 2.422]}}}, "run_times": ["PBEsol relaxation, in the DFT code (128 atoms): 64 s on 32 vCPUs (Intel Xeon).", "PBEsol relaxation and search for lower states of the perfect supercell, in the DFT code (128 atoms): 75 s on 32 vCPUs (AMD EPYC).", "PBEsol relaxation and search for lower states, in the DFT code (128 atoms): 244 s on 32 vCPUs (Intel Xeon).", "PBEsol relaxations and searches for lower states under strain of the perfect supercell, in the DFT code, 3 runs (128 atoms): 165 to 366 s each on 32 vCPUs (AMD EPYC).", "PBEsol relaxations and searches for lower states under strain, in the DFT code, 3 runs (128 atoms): 687 to 3,431 s each on 32 vCPUs (AMD EPYC 9755, Intel Xeon).", "r²SCAN relaxation and search for lower states of the perfect supercell, in the DFT code (128 atoms): 139 s on 32 vCPUs (AMD EPYC).", "r²SCAN relaxation and search for lower states, in the DFT code (128 atoms): 912 s on 32 vCPUs (Intel Xeon).", "RPBE relaxation and search for lower states of the perfect supercell, in the DFT code (128 atoms): 73 s on 32 vCPUs (AMD EPYC).", "RPBE relaxation and search for lower states, in the DFT code (128 atoms): 415 s on 32 vCPUs (AMD EPYC 9755)."]}